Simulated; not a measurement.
{"material": "amorphous Ta₀.₈Si₀.₂O₂.₄ on Si", "family": "amorphous insulators on silicon, germanium and other cubic channels", "design": {"channel": "Si", "host": "Ta", "guest": "Si", "share": 0.2, "nitrogen": 0}, "what": "one periodic stack of amorphous Ta₀.₈Si₀.₂O₂.₄ and Si(001), with two interfaces", "formula": "Ta28O100Si95", "method": "A stack is periodic, with two abrupt interfaces on Si(001), and has no native oxide, interlayer, hydrogen or fixed charge. The insulator has just enough extra anions to take the electrons of the faces' cut bonds. The insulator was melted and quenched between the faces by the learned potential PET-MAD, with every mass set to 25 u, under restraints that keep the channel whole, its back bonds free of anions, the anions apart and the film unpolarised. Then r²SCAN relaxed it for up to about eight steps at one k-point, with the channel's inner planes held, and lined up the two sides by the potentials at their atoms. The insulator's edges are medians over 6 cells of the glass alone, which PET-MAD quenched and r²SCAN relaxed. They are from PBE0 with 1/ε∞ of exact exchange, in one snapshot of PET-MAD's zero-point and 300 K vibrations. The channel's edges are HSE06's at r²SCAN's lattice, with the valence edge raised as spin–orbit coupling raises r²SCAN's. The code is our DFT code, but for the channel's lattice and spin–orbit shift and the glass's ε∞, which are VASP's.", "check_against_measurements": {"summary": "This method failed its check, against internal photoemission from one group on 12 channels and photoemission from seven groups on silicon. Between channels, a change in the insulator's conduction edge over the channel's valence edge was 0.68 eV off (root mean square), where 0.5 was allowed and predicting no change gives 0.70. A change of insulator was 0.69 eV off for electrons, against 0.64, and 0.87 for holes, against 0.92. Without silica, both were about twice as far off as predicting no change. Against internal photoemission, the conduction edges of insulators other than silica lay 0.5 eV too low on silicon, on average, and 0.5 eV too high on germanium. Barriers for holes were 0.7 eV too high on average, and Al₂O₃'s and HfO₂'s on silicon 0.9 to 2.3 eV too high. Nine of the alloy channels weren't compared, SiGe among them. The channel's gap, which the barrier for electrons subtracts, is unchecked, as are the density, the permittivity and the bonds.", "properties": {}}, "caveats": ["The potential feels no long-range field, and it sets where the ions near the interface end up, and so the interface's dipole. Melting eight pairs again in r²SCAN moved their mean barriers by up to 0.7 eV, and the standard errors leave that out.", "A stack has a gap if r²SCAN gives it over 0.3 eV at its one k-point. The others are averaged in, and the mean is unsound if they are the majority.", "By our own rule, a cell is partly crystallised if its cations' strongest Bragg peak is over half a perfect crystal's. Glassy ones have 0.15 to 0.4 of it, and some lie between.", "The hybrid's gaps of these glasses can miss those of real films by about 2 eV either way. Silica's is 9.9 eV against a measured 8.9 (Afanas'ev and Stesmans, 2000)."], "against_photoemission": "This very pair wasn't compared. In the check's Ta₂O₅ on Si, the barrier for holes is 0.53 eV above one group's measured value. This design may miss by another amount.", "this_stack": {"electron_barrier_ev": 0.9, "hole_barrier_ev": 4.037, "r2scan_gap_at_one_k_point_ev": 0.918}, "mean_of_all_stacks": {"electron_barrier_ev": 0.762, "hole_barrier_ev": 4.175, "percent_with_a_gap": 100.0}, "partly_crystallised": false, "strongest_bragg_peak_of_the_cations": 0.29, "mean_atom_of_the_channel_faces": {"bonds_to_insulator_anions": 2.062, "bonds_to_insulator_cations": 0.0, "bonds_along_the_face": 0.0, "share_with_under_four_bonds": 0.0}, "largest_force_left_ev_angstrom": 0.092, "quench_ps": 13.8, "structure_from_learned_potential": {"lattice_angstrom": [[10.88, 0.0, 0.0], [0.0, 10.88, 0.0], [0.0, 0.0, 33.324]], "sites_fractional": [["Si", 0.0114, 0.0208, 0.409], ["Si", 0.2251, 0.2199, 0.4031], ["Si", 0.9776, 0.4458, 0.4217], ["Si", 0.2624, 0.7805, 0.4078], ["Si", 0.4777, 0.9731, 0.4039], ["Si", 0.7482, 0.2742, 0.4099], ["Si", 0.5235, 0.5252, 0.4094], ["Si", 0.7324, 0.7308, 0.4096], ["Si", 0.1138, 0.3735, 0.3685], ["Si", 0.3734, 0.1194, 0.365], ["Si", 0.1154, 0.8773, 0.3671], ["Si", 0.3684, 0.6251, 0.371], ["Si", 0.618, 0.3798, 0.3666], ["Si", 0.8655, 0.1296, 0.3704], ["Si", 0.6251, 0.8676, 0.3662], ["Si", 0.878, 0.6156, 0.3705], ["Si", 0.9935, 0.2477, 0.3269], ["Si", 0.2454, 0.9965, 0.3254], ["Si", 0.9943, 0.7446, 0.3278], ["Si", 0.246, 0.4985, 0.3288], ["Si", 0.4976, 0.2499, 0.3265], ["Si", 0.7487, 1.0, 0.3277], ["Si", 0.4957, 0.7449, 0.3268], ["Si", 0.7508, 0.5022, 0.327], ["Si", 0.125, 0.125, 0.2857], ["Si", 0.375, 0.375, 0.2857], ["Si", 0.125, 0.625, 0.2857], ["Si", 0.375, 0.875, 0.2857], ["Si", 0.625, 0.125, 0.2857], ["Si", 0.875, 0.375, 0.2857], ["Si", 0.625, 0.625, 0.2857], ["Si", 0.875, 0.875, 0.2857], ["Si", 0.0, 0.0, 0.2449], ["Si", 0.25, 0.25, 0.2449], ["Si", 0.0, 0.5, 0.2449], ["Si", 0.25, 0.75, 0.2449], ["Si", 0.5, 0.0, 0.2449], ["Si", 0.75, 0.25, 0.2449], ["Si", 0.5, 0.5, 0.2449], ["Si", 0.75, 0.75, 0.2449], ["Si", 0.125, 0.375, 0.204], ["Si", 0.375, 0.125, 0.204], ["Si", 0.125, 0.875, 0.204], ["Si", 0.375, 0.625, 0.204], ["Si", 0.625, 0.375, 0.204], ["Si", 0.875, 0.125, 0.204], ["Si", 0.625, 0.875, 0.204], ["Si", 0.875, 0.625, 0.204], ["Si", 0.0, 0.25, 0.1632], ["Si", 0.25, 0.0, 0.1632], ["Si", 0.0, 0.75, 0.1632], ["Si", 0.25, 0.5, 0.1632], ["Si", 0.5, 0.25, 0.1632], ["Si", 0.75, 0.0, 0.1632], ["Si", 0.5, 0.75, 0.1632], ["Si", 0.75, 0.5, 0.1632], ["Si", 0.125, 0.125, 0.1224], ["Si", 0.375, 0.375, 0.1224], ["Si", 0.125, 0.625, 0.1224], ["Si", 0.375, 0.875, 0.1224], ["Si", 0.625, 0.125, 0.1224], ["Si", 0.875, 0.375, 0.1224], ["Si", 0.625, 0.625, 0.1224], ["Si", 0.875, 0.875, 0.1224], ["Si", 0.0038, 0.9984, 0.0818], ["Si", 0.2497, 0.2495, 0.081], ["Si", 0.0023, 0.4986, 0.0798], ["Si", 0.2498, 0.7494, 0.0806], ["Si", 0.4997, 0.0017, 0.0816], ["Si", 0.7522, 0.2492, 0.0812], ["Si", 0.4983, 0.5015, 0.0826], ["Si", 0.7545, 0.7486, 0.0828], ["Si", 0.1234, 0.3691, 0.0379], ["Si", 0.3812, 0.1297, 0.0401], ["Si", 0.1314, 0.8787, 0.0394], ["Si", 0.3751, 0.6242, 0.0402], ["Si", 0.6257, 0.3779, 0.0428], ["Si", 0.8806, 0.1241, 0.0412], ["Si", 0.6278, 0.8744, 0.044], ["Si", 0.8853, 0.6343, 0.04], ["Si", 0.0255, 0.2146, 0.9966], ["Si", 0.2453, 0.0188, 0.9992], ["Si", 0.9833, 0.7864, 0.9971], ["Si", 0.271, 0.4764, 0.0006], ["Si", 0.4854, 0.278, 1.0], ["Si", 0.7668, 0.9825, 0.0041], ["Si", 0.5264, 0.7322, 0.0032], ["Si", 0.7317, 0.5272, 0.0066], ["Ta", 0.4402, 0.2112, 0.5573], ["O", 0.1254, 0.2683, 0.6793], ["Si", 0.5705, 0.2282, 0.7526], ["O", 0.3131, 0.9695, 0.9594], ["O", 0.0635, 0.4849, 0.7102], ["O", 0.1611, 0.9662, 0.5902], ["O", 0.5195, 0.1503, 0.5092], ["O", 0.8709, 0.6526, 0.9157], ["O", 0.0585, 0.411, 0.8061], ["O", 0.5484, 0.2321, 0.9587], ["O", 0.1414, 0.1514, 0.891], ["O", 0.7926, 0.3302, 0.6019], ["O", 0.7682, 0.8002, 0.4515], ["Ta", 0.7787, 0.7266, 0.8171], ["Ta", 0.4151, 0.4536, 0.6376], ["Si", 0.1749, 0.7126, 0.8211], ["Ta", 0.525, 0.5919, 0.8697], ["O", 0.1992, 0.7458, 0.4519], ["O", 0.6249, 0.63, 0.4209], ["O", 0.9761, 0.972, 0.905], ["O", 0.8296, 0.8178, 0.8624], ["O", 0.4756, 0.7546, 0.8803], ["Ta", 0.0468, 0.2446, 0.7912], ["O", 0.8576, 0.4763, 0.752], ["Ta", 0.4012, 0.8753, 0.9181], ["O", 0.7045, 0.0468, 0.966], ["O", 0.0136, 0.431, 0.633], ["O", 0.1359, 0.1165, 0.9877], ["Ta", 0.3293, 0.9243, 0.7596], ["O", 0.0978, 0.6409, 0.7859], ["O", 0.754, 0.8383, 0.5419], ["O", 0.2756, 0.1409, 0.5626], ["O", 0.5832, 0.4729, 0.6172], ["O", 0.6738, 0.2287, 0.4503], ["Ta", 0.7365, 0.784, 0.5947], ["Ta", 0.704, 0.4618, 0.5764], ["O", 0.2819, 0.5195, 0.6067], ["O", 0.1261, 0.1152, 0.4181], ["O", 0.539, 0.0295, 0.4438], ["O", 0.4379, 0.2269, 0.7314], ["O", 0.8581, 0.7086, 0.7668], ["Ta", 0.6604, 0.9295, 0.7439], ["O", 0.0541, 0.9671, 0.6763], ["O", 0.8872, 0.3286, 0.6913], ["O", 0.6747, 0.3248, 0.7358], ["O", 0.3514, 0.3689, 0.6799], ["Ta", 0.631, 0.1301, 0.92], ["O", 0.7914, 0.1332, 0.8969], ["O", 0.9924, 0.716, 0.7024], ["O", 0.6505, 0.5617, 0.9053], ["O", 0.8399, 0.4183, 0.8934], ["Si", 0.6169, 0.1114, 0.4747], ["O", 0.964, 0.9828, 0.5313], ["O", 0.9952, 0.1895, 0.5824], ["O", 0.8211, 0.9363, 0.717], ["O", 0.3979, 0.5248, 0.9063], ["O", 0.9512, 0.9703, 0.4502], ["O", 0.4971, 0.4426, 0.8397], ["O", 0.1062, 0.1006, 0.8157], ["O", 0.9666, 0.763, 0.4999], ["O", 0.1748, 0.2565, 0.7545], ["O", 0.237, 0.8214, 0.795], ["Ta", 0.2756, 0.2138, 0.7065], ["O", 0.7311, 0.0328, 0.4915], ["O", 0.1997, 0.5069, 0.4899], ["O", 0.6287, 0.6273, 0.9923], ["O", 0.4858, 0.7939, 0.9615], ["O", 0.3048, 0.9606, 0.8767], ["O", 0.1183, 0.3859, 0.551], ["Ta", 0.0919, 0.6605, 0.4854], ["Ta", 0.18, 0.3225, 0.4885], ["O", 0.788, 0.4722, 0.965], ["O", 0.5784, 0.3474, 0.5464], ["O", 0.0792, 0.7626, 0.8574], ["Ta", 0.2388, 0.521, 0.5519], ["O", 0.63, 0.6475, 0.8249], ["O", 0.5757, 0.2399, 0.8784], ["O", 0.1262, 0.1666, 0.5057], ["O", 0.4431, 0.6143, 0.6639], ["O", 0.9696, 0.2321, 0.9507], ["O", 0.6437, 0.5532, 0.5263], ["Si", 0.0256, 0.3763, 0.6793], ["O", 0.6385, 0.0979, 0.7424], ["O", 0.1415, 0.6573, 0.5442], ["O", 0.8843, 0.5819, 0.8335], ["O", 0.9953, 0.5712, 0.4491], ["O", 0.264, 0.0464, 0.7252], ["O", 0.0899, 0.5074, 0.8885], ["O", 0.9626, 0.2617, 0.8523], ["Ta", 0.9682, 0.4493, 0.8554], ["O", 0.2828, 0.2774, 0.4454], ["O", 0.8947, 0.2387, 0.7639], ["Ta", 0.3173, 0.0253, 0.6115], ["O", 0.841, 0.3843, 0.4241], ["O", 0.3364, 0.0475, 0.8007], ["Ta", 0.959, 0.3622, 0.5847], ["Si", 0.8226, 0.3412, 0.7352], ["O", 0.5333, 0.9963, 0.9075], ["Ta", 0.9687, 0.1502, 0.9006], ["O", 0.3778, 0.377, 0.988], ["Si", 0.7894, 0.5305, 0.9206], ["Ta", 0.9317, 0.8668, 0.6808], ["O", 0.7679, 0.6177, 0.5969], ["Ta", 0.8464, 0.8993, 0.4922], ["O", 0.4971, 0.9054, 0.7656], ["Ta", 0.2578, 0.0992, 0.8486], ["O", 0.0452, 0.3516, 0.4563], ["O", 0.3972, 0.5868, 0.534], ["O", 0.355, 0.2436, 0.8501], ["O", 0.8763, 0.4629, 0.5487], ["O", 0.3712, 0.8774, 0.4195], ["Ta", 0.9835, 0.601, 0.7458], ["O", 0.4169, 0.312, 0.6028], ["O", 0.2664, 0.6261, 0.8464], ["O", 0.2093, 0.5308, 0.9599], ["O", 0.5529, 0.2434, 0.8002], ["O", 0.8547, 0.856, 0.6283], ["O", 0.036, 0.7683, 0.9516], ["O", 0.3066, 0.1273, 0.6542], ["Si", 0.4957, 0.2942, 0.8419], ["Ta", 0.0853, 0.0761, 0.5532], ["O", 0.8678, 0.8808, 0.9887], ["O", 0.6032, 0.832, 0.699], ["O", 0.3552, 0.8137, 0.7113], ["Ta", 0.966, 0.7991, 0.8986], ["O", 0.7187, 0.8776, 0.7937], ["O", 0.3484, 0.3542, 0.5234], ["Ta", 0.4631, 0.7818, 0.6688], ["O", 0.2646, 0.7517, 0.9203], ["O", 0.4885, 0.47, 0.4546], ["O", 0.5868, 0.7993, 0.6189], ["Ta", 0.2432, 0.591, 0.9067], ["O", 0.4769, 0.0696, 0.5891], ["O", 0.362, 0.8721, 0.6319], ["Ta", 0.5025, 0.4719, 0.5107]]}, "structure_after_r2scan": {"lattice_angstrom": [[10.88, 0.0, 0.0], [0.0, 10.88, 0.0], [0.0, 0.0, 33.324]], "sites_fractional": [["Si", 0.0167, 0.0194, 0.4077], ["Si", 0.2299, 0.2165, 0.4019], ["Si", 0.9795, 0.452, 0.4165], ["Si", 0.268, 0.7807, 0.4067], ["Si", 0.4824, 0.9715, 0.4031], ["Si", 0.754, 0.2741, 0.409], ["Si", 0.5283, 0.525, 0.4076], ["Si", 0.7351, 0.7293, 0.408], ["Si", 0.1198, 0.3698, 0.3681], ["Si", 0.3786, 0.1177, 0.3647], ["Si", 0.1186, 0.8749, 0.3666], ["Si", 0.371, 0.6239, 0.3706], ["Si", 0.6217, 0.3778, 0.366], ["Si", 0.8688, 0.1281, 0.3703], ["Si", 0.6284, 0.8668, 0.3658], ["Si", 0.8821, 0.6123, 0.3711], ["Si", 0.9951, 0.2476, 0.3266], ["Si", 0.2469, 0.9969, 0.3252], ["Si", 0.9949, 0.7436, 0.3275], ["Si", 0.2472, 0.4983, 0.3282], ["Si", 0.4991, 0.2502, 0.3259], ["Si", 0.7499, 0.0006, 0.3272], ["Si", 0.497, 0.7455, 0.3264], ["Si", 0.752, 0.503, 0.3265], ["Si", 0.125, 0.125, 0.2857], ["Si", 0.375, 0.375, 0.2857], ["Si", 0.125, 0.625, 0.2857], ["Si", 0.375, 0.875, 0.2857], ["Si", 0.625, 0.125, 0.2857], ["Si", 0.875, 0.375, 0.2857], ["Si", 0.625, 0.625, 0.2857], ["Si", 0.875, 0.875, 0.2857], ["Si", 0.0, 0.0, 0.2449], ["Si", 0.25, 0.25, 0.2449], ["Si", 0.0, 0.5, 0.2449], ["Si", 0.25, 0.75, 0.2449], ["Si", 0.5, 0.0, 0.2449], ["Si", 0.75, 0.25, 0.2449], ["Si", 0.5, 0.5, 0.2449], ["Si", 0.75, 0.75, 0.2449], ["Si", 0.125, 0.375, 0.204], ["Si", 0.375, 0.125, 0.204], ["Si", 0.125, 0.875, 0.204], ["Si", 0.375, 0.625, 0.204], ["Si", 0.625, 0.375, 0.204], ["Si", 0.875, 0.125, 0.204], ["Si", 0.625, 0.875, 0.204], ["Si", 0.875, 0.625, 0.204], ["Si", 0.0, 0.25, 0.1632], ["Si", 0.25, 0.0, 0.1632], ["Si", 0.0, 0.75, 0.1632], ["Si", 0.25, 0.5, 0.1632], ["Si", 0.5, 0.25, 0.1632], ["Si", 0.75, 0.0, 0.1632], ["Si", 0.5, 0.75, 0.1632], ["Si", 0.75, 0.5, 0.1632], ["Si", 0.125, 0.125, 0.1224], ["Si", 0.375, 0.375, 0.1224], ["Si", 0.125, 0.625, 0.1224], ["Si", 0.375, 0.875, 0.1224], ["Si", 0.625, 0.125, 0.1224], ["Si", 0.875, 0.375, 0.1224], ["Si", 0.625, 0.625, 0.1224], ["Si", 0.875, 0.875, 0.1224], ["Si", 0.0033, 0.9989, 0.0818], ["Si", 0.2502, 0.249, 0.0807], ["Si", 0.0024, 0.4984, 0.0796], ["Si", 0.2503, 0.7484, 0.0807], ["Si", 0.5001, 0.0013, 0.0818], ["Si", 0.7523, 0.2496, 0.0812], ["Si", 0.4991, 0.5008, 0.0823], ["Si", 0.7548, 0.7486, 0.0824], ["Si", 0.1234, 0.3693, 0.0372], ["Si", 0.3827, 0.129, 0.0398], ["Si", 0.1318, 0.8783, 0.0397], ["Si", 0.3749, 0.6236, 0.0398], ["Si", 0.6274, 0.3781, 0.042], ["Si", 0.8796, 0.1246, 0.0407], ["Si", 0.6268, 0.8744, 0.0437], ["Si", 0.8855, 0.6333, 0.0392], ["Si", 0.0273, 0.2127, 0.9969], ["Si", 0.2452, 0.0179, 0.0], ["Si", 0.9832, 0.7882, 0.9978], ["Si", 0.2733, 0.4742, 0.0002], ["Si", 0.4867, 0.2777, 0.0002], ["Si", 0.7669, 0.9815, 0.0041], ["Si", 0.5261, 0.7315, 0.0033], ["Si", 0.7311, 0.5285, 0.0055], ["Ta", 0.4506, 0.2099, 0.556], ["O", 0.1327, 0.2668, 0.6776], ["Si", 0.5774, 0.2289, 0.7515], ["O", 0.3102, 0.9674, 0.9593], ["O", 0.0686, 0.4836, 0.7087], ["O", 0.174, 0.9637, 0.5891], ["O", 0.5289, 0.1476, 0.5084], ["O", 0.89, 0.6454, 0.9145], ["O", 0.0568, 0.4092, 0.8023], ["O", 0.5509, 0.2311, 0.9586], ["O", 0.1454, 0.1591, 0.8888], ["O", 0.8003, 0.329, 0.6012], ["O", 0.773, 0.7977, 0.4506], ["Ta", 0.7846, 0.7265, 0.8166], ["Ta", 0.4241, 0.4524, 0.6365], ["Si", 0.1847, 0.7112, 0.8204], ["Ta", 0.5317, 0.5975, 0.868], ["O", 0.2059, 0.7451, 0.4511], ["O", 0.6281, 0.6294, 0.4206], ["O", 0.984, 0.9742, 0.9026], ["O", 0.8364, 0.8119, 0.8631], ["O", 0.4807, 0.7581, 0.8804], ["Ta", 0.0491, 0.2412, 0.7893], ["O", 0.8615, 0.4736, 0.7495], ["Ta", 0.4002, 0.8763, 0.9185], ["O", 0.7068, 0.044, 0.9649], ["O", 0.0223, 0.4295, 0.631], ["O", 0.1369, 0.1149, 0.9871], ["Ta", 0.343, 0.9235, 0.7599], ["O", 0.1044, 0.6399, 0.7859], ["O", 0.7658, 0.838, 0.5421], ["O", 0.2865, 0.1392, 0.5619], ["O", 0.5919, 0.4749, 0.6154], ["O", 0.6804, 0.2272, 0.4496], ["Ta", 0.7517, 0.7809, 0.5942], ["Ta", 0.7117, 0.4586, 0.5743], ["O", 0.2937, 0.5197, 0.6055], ["O", 0.131, 0.113, 0.418], ["O", 0.5456, 0.0267, 0.443], ["O", 0.4442, 0.231, 0.7309], ["O", 0.8615, 0.7037, 0.7659], ["Ta", 0.6733, 0.9298, 0.7438], ["O", 0.0699, 0.9646, 0.6766], ["O", 0.8946, 0.3262, 0.6887], ["O", 0.6814, 0.3217, 0.7327], ["O", 0.3563, 0.3688, 0.6787], ["Ta", 0.633, 0.1303, 0.92], ["O", 0.7956, 0.1348, 0.8968], ["O", 0.0025, 0.716, 0.7036], ["O", 0.6649, 0.5692, 0.901], ["O", 0.8498, 0.4142, 0.8931], ["Si", 0.6254, 0.1083, 0.4733], ["O", 0.9748, 0.9787, 0.5301], ["O", 0.0016, 0.1844, 0.5814], ["O", 0.8336, 0.9399, 0.7166], ["O", 0.4095, 0.5279, 0.9059], ["O", 0.9584, 0.9672, 0.4494], ["O", 0.5066, 0.4449, 0.8391], ["O", 0.1157, 0.0995, 0.8137], ["O", 0.9717, 0.7584, 0.4989], ["O", 0.1792, 0.2563, 0.7528], ["O", 0.2472, 0.8188, 0.7937], ["Ta", 0.2826, 0.2136, 0.7057], ["O", 0.7387, 0.0296, 0.4906], ["O", 0.206, 0.5035, 0.4891], ["O", 0.6284, 0.6283, 0.9906], ["O", 0.4833, 0.794, 0.9615], ["O", 0.303, 0.9623, 0.8768], ["O", 0.127, 0.3833, 0.5503], ["Ta", 0.0989, 0.6579, 0.4838], ["Ta", 0.1807, 0.3213, 0.4858], ["O", 0.7867, 0.4738, 0.9635], ["O", 0.5881, 0.3444, 0.5454], ["O", 0.0871, 0.7617, 0.8558], ["Ta", 0.2483, 0.518, 0.5504], ["O", 0.6305, 0.6577, 0.8217], ["O", 0.5807, 0.2395, 0.8773], ["O", 0.1332, 0.1641, 0.5052], ["O", 0.4543, 0.6124, 0.6641], ["O", 0.9734, 0.2305, 0.9501], ["O", 0.651, 0.5489, 0.5248], ["Si", 0.033, 0.3753, 0.6772], ["O", 0.6409, 0.0965, 0.7412], ["O", 0.1508, 0.6534, 0.5428], ["O", 0.8844, 0.5778, 0.8322], ["O", 0.005, 0.5698, 0.4476], ["O", 0.2781, 0.0465, 0.7255], ["O", 0.1026, 0.4994, 0.8841], ["O", 0.9663, 0.2592, 0.8492], ["Ta", 0.9731, 0.4462, 0.8535], ["O", 0.288, 0.2755, 0.4443], ["O", 0.8992, 0.2334, 0.7607], ["Ta", 0.3283, 0.0237, 0.6108], ["O", 0.8462, 0.3832, 0.4237], ["O", 0.3494, 0.0449, 0.8013], ["Ta", 0.9667, 0.3567, 0.5831], ["Si", 0.8292, 0.3383, 0.7324], ["O", 0.5305, 0.999, 0.9081], ["Ta", 0.9717, 0.151, 0.8998], ["O", 0.3791, 0.3749, 0.9868], ["Si", 0.7991, 0.5296, 0.9192], ["Ta", 0.9455, 0.8671, 0.6811], ["O", 0.7802, 0.614, 0.5944], ["Ta", 0.8544, 0.8949, 0.4904], ["O", 0.5106, 0.901, 0.7665], ["Ta", 0.2636, 0.102, 0.848], ["O", 0.0495, 0.3512, 0.4543], ["O", 0.4048, 0.585, 0.5316], ["O", 0.3614, 0.2471, 0.8476], ["O", 0.8836, 0.4533, 0.546], ["O", 0.3754, 0.8777, 0.4195], ["Ta", 0.9901, 0.5974, 0.7456], ["O", 0.4286, 0.3105, 0.6025], ["O", 0.2787, 0.6255, 0.8449], ["O", 0.2145, 0.5275, 0.9584], ["O", 0.5632, 0.248, 0.799], ["O", 0.8715, 0.8472, 0.6288], ["O", 0.0397, 0.7755, 0.952], ["O", 0.3159, 0.1251, 0.6539], ["Si", 0.5031, 0.2964, 0.8408], ["Ta", 0.0944, 0.0726, 0.5519], ["O", 0.8669, 0.8798, 0.988], ["O", 0.6166, 0.8279, 0.7], ["O", 0.371, 0.8162, 0.7108], ["Ta", 0.9766, 0.7989, 0.8982], ["O", 0.7369, 0.8834, 0.7933], ["O", 0.3584, 0.3536, 0.5233], ["Ta", 0.4778, 0.7794, 0.6683], ["O", 0.2657, 0.7485, 0.9183], ["O", 0.4928, 0.4677, 0.4528], ["O", 0.6033, 0.7964, 0.6196], ["Ta", 0.2514, 0.5858, 0.9056], ["O", 0.4874, 0.0707, 0.589], ["O", 0.3784, 0.8718, 0.6314], ["Ta", 0.5089, 0.4687, 0.5085]]}, "definitions": "The barrier for holes is the channel's valence edge less the insulator's, and that for electrons is the insulator's conduction edge less the channel's. By our own rule, the glass's valence edge passes over one filled level for every 20 anions, which in oxides usually puts it 0.2 to 0.7 eV under the highest, and with nitrogen can put it further. Its conduction edge passes over up to as many empty levels that are spread over fewer than ten atoms.", "run_times": ["r²SCAN and HSE06 on the channel's crystal in our DFT code (8 atoms): 26 s on 16 vCPUs (Intel Xeon).", "melt, quench and vibrations of the glass with PET-MAD, 6 runs (102 atoms): 1,055 to 2,287 s each on 4 vCPUs (AMD EPYC, Intel Xeon).", "r²SCAN relaxation of the glass in our DFT code, 6 runs (102 atoms): 179 to 364 s each on 16 vCPUs (AMD EPYC, Intel Xeon).", "levels of the glass in our DFT code, once with HSE06 and twice with dielectric-dependent PBE0, 6 runs (102 atoms): 189 to 661 s each on 16 vCPUs (AMD EPYC, Intel Xeon).", "melt and quench of the insulator on the channel with PET-MAD, 10 runs (223 atoms): 658 to 1,407 s each on 16 vCPUs (AMD EPYC, Intel Xeon).", "r²SCAN relaxation of the stack in our DFT code, 10 runs (223 atoms): 102 to 227 s each on 16 vCPUs (AMD EPYC)."]}